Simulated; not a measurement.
{"formula": "CrRh2O6", "space_group": "P4_2/mnm", "property": "optical response and colour of a metal", "method": {"name": "r²SCAN", "program": "dft", "known_error": "In our tests on 21 metals, its reflectance near 633 nm missed the measured one by 4 percentage points in the median, but by 19 to 28 in copper, TiN and AuAl₂, and in an earlier test by 38 in VN."}, "notes": ["The spectrum is that of independent particles, without local fields or spin–orbit coupling. The free electrons' damping isn't calculated, but taken as 0.1 eV. The transitions between bands are smeared by 0.1 eV, and their lifetimes, which would smooth peaks and dips, are left out.", "A reflectance is a flat surface's at normal incidence, and the colour is that of its mirror reflection in daylight. They and ε are means over polarisations. The film is free-standing and has that mean ε, and the sunlight is AM1.5G. The sphere is far smaller than the wavelength, and a value for a range is a mean over photon energy. The dip is the lowest clear local minimum from 390 to 750 nm, and its place is only rough.", "These are the figures of the magnetic order that is given, and can change much with that order. The plasma energy and colour can be far off if the moments are false.", "The lowest plasmon is taken as the first energy at which ε₁ rises through zero with an ε₂ under 2, or under 5 if that zero is sharp. The strongest peak of energy loss can lie far higher. Over 8 eV ε₁ often grazes zero, so the plasmon can be many eV wide, and another zero could have counted. Its energy hasn't been tested against measurement.", "The remaining notes are on the crystal's structure and ground state.", "Without a U, r²SCAN can turn an insulating oxide or halide with moments into a metal.", "r²SCAN can give a metal moments that are too large, or that the real one lacks, and can choose the wrong order."], "caution": "The crystal's structure or ground state is in some doubt; see the notes after the results.", "values": {"unscreened_plasma_energy_of_free_electrons_eV": 2.18, "least_unscreened_plasma_energy_over_polarisations_eV": 2.05, "polarisation_of_plasmon_and_onset": "none, as they are those of the mean ε", "lowest_plasmon_eV": 10.34, "interband_onset_eV": null, "reflectance_percent": {"450 nm": 33, "550 nm": 26, "633 nm": 21, "650 nm": 20}, "permittivity_at_633_nm": {"ε1": 5.6, "ε2": 3.3}, "dip_in_reflectance": {"wavelength_nm": 670, "reflectance_percent": 19}, "interband_ε2": {"0.5 eV": 21, "0.75 eV": 11, "1 eV": 13, "1.25 eV": 13, "1.5 eV": 7.0, "2 eV": 3.3, "3 eV": 9.6, "5 eV": 8.3}, "colour_CIELAB": {"L*": 57, "a*": -1, "b*": -11, "C*": 11}, "sunlight_absorbed_by_an_opaque_piece_percent": 66, "daylight_through_a_10_nm_film_percent": 61, "width_of_hyperbolic_range_eV": 0.0, "absorption_of_a_small_sphere_in_water_um2_per_um3": {"400 to 700 nm": 9.4, "700 to 1350 nm": 12}, "mean_interband_ε2_from_800_to_2500_nm": 12}, "structure": {"cell": {"a": 4.468, "c": 9.085}, "sites": [["Cr", "2a", 0, 0, 0], ["Rh", "4e", 0, 0, 0.3324], ["O", "4f", 0.2996, 0.2996, 0], ["O", "8j", 0.3076, 0.3076, 0.3383]], "relaxed_in": "r²SCAN", "starting_structure": "a guess, made by putting other elements into another crystal's structure, and relaxing or resizing it with learned potentials"}, "ground_state": {"method": "r²SCAN", "program": "dft", "energy_above_hull_meV_per_atom": 0, "magnetic_order": "ferrimagnetic"}, "notes_on_the_results": {"notes": ["The free electrons' plasma energy is 2.18 eV (2.2 across c and 2.1 along c). The mean ε₁ first rises through zero at 0.78 eV, but with an ε₂ of 12 that is too damped to count as a plasmon. The lowest zero that is sharp, or has little loss, is the plasmon at 10.34 eV.", "Up to 8 eV, the mean ε₂ of the transitions between bands has local peaks of 15 at 1.1 eV, 9.6 at 3.0 eV and 9.5 at 6.2 eV. It is already over 1 at 0.3 eV, the lowest energy that is looked at, so no onset is given. A clear window, in which it stays under 1 just above the plasmon, is looked for only where the plasmon lies under 5 eV.", "At 633 nm, depending on the polarisation, it reflects 23% across c and 15% along c, a contrast of 8 points.", "Between 0.5 and 5 eV, a small sphere of it in water absorbs with its most prominent peak at 1.59 eV, where its cross-section for each volume is 17 μm² per μm³ and ε is −1.7 + 7.2i for the polarisation that absorbs most. By 5 eV that cross-section has risen further, to 34. The sphere's plasmon needs ε₁ near −3.5 and a small ε₂.", "From 0.53 eV to 0.88 eV, ε₁ is negative for one polarisation and positive for another, and that is the widest of several such stretches. But to count as hyperbolic it has to be larger in size than ε₂ in both, and no such range is 0.05 eV wide. Within that stretch it comes nearest at 0.71 eV, where ε is −7.4 + 14i across c and 6.4 + 13i along c.", "The remaining notes are on the crystal's structure and ground state.", "The ground state leaves out spin–orbit coupling, which is strong on Rh, and can change or remove the moments, and with them the order and any gap."]}, "run_times": {"this_property": ["r²SCAN single point with independent-particle optics (18 atoms, 512 k-points, 178 bands, k·p interpolation between the k-points, spin-polarised): 98 s on 16 vCPUs (AMD EPYC)."]}}